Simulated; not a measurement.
{"formula": "Sr2DyMoO6", "space_group": "P2_1/c", "property": "band gap and magnetic moments under pressure", "method": {"name": "r²SCAN+U (U = 2.7 eV on Mo), from cells of slightly less and more volume with the shape and atoms relaxed, at 0 K", "program": "our DFT code", "known_error": "In our tests of r²SCAN on nine mostly stiff crystals without moments, the gap's dE/d ln V was on average 1.0 eV from the measured one and its dE/dP 7 meV per GPa, though a soft crystal's error per GPa can be many times that, and those tests say nothing of a magnet's slopes; none of those tests used our PAW files with 4f in the core."}, "notes": ["The remaining notes are on the crystal's structure and ground state.", "Dy is calculated as trivalent, with its 4f electrons held in the core, so their moment and levels are left out. Its PAW file is pslibrary's, regenerated with an added f projector that was set by agreement with VASP.", "The gap in r²SCAN+U may be too narrow, but a U on Mo or W can also open a gap in a crystal that is really a metal.", "r²SCAN+U can choose the wrong magnetic order, or give one to a crystal that really has none.", "A U can give moments to a compound with one d electron that really has none, as it does the metal SrVO₃, and VO₂, whose ions really pair."], "caution": "Some of these results are doubtful; see the notes after them.", "values": {"gap_slope_with_pressure_meV_per_GPa": null, "gap_slope_with_log_volume_eV": null, "least_direct_gap_slope_with_log_volume_eV": null, "log_moment_slope_with_log_volume": 0.66, "hydrostatic_bulk_modulus_GPa": 146}, "structure": {"cell": {"a": 5.77, "b": 5.832, "c": 10.037, "beta": 124.49}, "sites": [["Sr", "4e", 0.2569, 0.0379, 0.7521], ["Dy", "2a", 0, 0, 0], ["Mo", "2d", 0.5, 0, 0.5], ["O", "4e", 0.189, 0.0207, 0.2638], ["O", "4e", 0.2641, 0.6876, 0.0349], ["O", "4e", 0.3485, 0.2192, 0.0415]], "relaxed_in": "r²SCAN+U (U = 2.7 eV on Mo)", "starting_structure": "a calculated one from the Materials Project"}, "ground_state": {"method": "r²SCAN+U", "program": "our DFT code", "energy_above_hull_meV_per_atom": 0, "band_gap_eV": 0.89, "magnetic_order_without_4f_moments": "ferromagnetic"}, "notes_on_the_results": {"notes": ["With 2% less and more volume (steps of 0.02 in ln V), and the shape and atoms relaxed, in the same magnetic order, the pressure changes by +3.05 and −2.81 GPa, which is a bulk modulus of 146 GPa. Each 1% of volume changes a by 0.30%, b by 0.34% and c by 0.35%, and the angles too.", "The r²SCAN+U gap changes by +18 meV when squeezed and by −3 meV when stretched. Those make no single slope. The squeezed side alone gives a dE/d ln V of −0.89 eV and the stretched side −0.17, and neither counts as a result.", "The least direct gap changes by +12 meV when squeezed and by +13 meV when stretched. Those make no single slope. The squeezed side alone gives a dE/d ln V of −0.62 eV and the stretched side 0.65, and neither counts as a result.", "The integral of the spin density's size, which is 0.12 μB per atom, changes by −1.48% when squeezed and by +1.17% when stretched, so d ln m/d ln V is 0.66. The net moment doesn't change."]}, "run_times": {"this_property": ["Our DFT code, r²SCAN+U relaxation in a fixed cell, 7 runs (20 atoms, 150 k-points, spin-polarised): from 27 s (1 step) to 81 s (7 steps) on 16 vCPUs (AMD EPYC), summing to 7.4 min.", "Our DFT code, r²SCAN+U single point with band energies, 3 runs (20 atoms, 150 k-points, bands at 61 k-points, spin-polarised): 30 to 39 s each on 16 vCPUs (AMD EPYC), summing to 1.7 min.", "Together these used 2.4 vCPU-hours."]}}